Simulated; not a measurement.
{"formula": "PtZn", "space_group": "P4/mmm", "property": "Seebeck coefficient against doping and temperature", "of": {"carriers": "holes"}, "method": {"name": "Boltzmann equation at a constant relaxation time, on HSE06's bands with spin–orbit coupling, as our own script fitted them to its levels and r²SCAN's", "program": "The DFT code and BoltzTraP2 26.3.1", "known_error": "In our tests on five undoped semimetals at 300 K, it had the wrong sign in two, and missed the measured coefficients by 8 to 79 μV/K, while it gave another, Fe₂VAl, a false gap of about 1 eV. In later tests with the DFT code on ScAs and WSi₂, whose bands overlap by over 1 eV, it had the right signs, and missed their small coefficients by up to 7 μV/K. Our only test on a doped crystal whose bands overlap by over 0.1 eV in r²SCAN was Cu₃SbSe₄, which is really a semiconductor, and there it missed measured coefficients by up to 370 μV/K."}, "notes": ["Each mass is that of one parabolic band with as many holes and the same conductivity or Seebeck coefficient. Those are of the holes alone, and count the undoped crystal's own among them. The Seebeck mass is null where no such band was found.", "The values without an axis are for grains of all orientations side by side.", "While one sign of carrier conducts, the coefficient depends on how the relaxation time changes with energy, and not on its length. The second set of values has scattering in proportion to the density of states, which in doped crystals missed measurements by more, nearly always falling short, and sometimes had the wrong sign. Among undoped semimetals it had the measured sign in CoSi, NbP, NbAs, TaAs and ScAs, but on r²SCAN's bands not in Fe₂VAl.", "Doping only moves the Fermi level in the static crystal's bands, which is crude at 10²¹ per cm³. Phonon drag and polarons are left out, and whether the crystal can be so doped or so heated isn't calculated."], "caution": "Some of these results are doubtful; see the notes after them.", "structure": {"cell": {"a": 2.855, "c": 3.471}, "sites": [["Pt", "1a", 0, 0, 0], ["Zn", "1d", 0.5, 0.5, 0.5]], "relaxed_in": "r²SCAN", "starting_structure": "a measured one from the Crystallography Open Database"}, "values": {"seebeck_coefficient_microvolt_per_K": null}, "ground_state": {"method": "r²SCAN", "program": "dft", "energy_above_hull_meV_per_atom": 0, "magnetic_order": "none"}, "notes_on_the_results": {"notes": ["The fit to HSE06's levels misses by more than our check allows. The interpolation misses further points by about 17 meV, which is more than our check allows. So the figures are only a guide, and aren't counted as this crystal's values.", "The bands are r²SCAN's, corrected by a fit to HSE06's own levels at 113 k-points. Near the edges the fit misses a point that is left out of it by about 56 meV, on average.", "The bands have an overlap of 5.78 eV, against an overlap of 4.87 eV in r²SCAN with spin–orbit coupling. A narrow gap or an overlap can change much with the method, and these results with it.", "Within 0.3 eV of their top, the valence bands have maxima at a point near k = (0.5, 0.42, 0.5) (4 valleys). Here k is in the reciprocal axes of the conventional cell. Valleys with a barrier of under 15 meV between them count as one.", "BoltzTraP2 interpolated the bands from 652 k-points that symmetry leaves distinct, and misses further points in and around the overlap by about 17 meV.", "If the real crystal has a gap, even HSE06 may leave it too narrow or closed, since the structure was relaxed without one, which can move the bonds that set it.", "The undoped crystal's own electrons and holes change the coefficient by 10 μV/K or more up to 10²⁰ per cm³ at 300 K, up to 10²¹ at 600 K and up to 10²¹ at 900 K, and the second set's often at heavier doping and lower temperature too. Those values hang on the overlap, and on giving electrons and holes the same relaxation time.", "The undoped values hang on the overlap, and the coefficient above all on the assumption that electrons and holes have the same relaxation time.", "The highest power factor is sought among the dopings of 10¹⁷ to 10²¹ per cm³ that give the coefficient the carriers' own sign, and leave the Fermi level within 0.5 eV of the overlap. At 600 and 900 K it is still rising at one of those limits. At 300, 600 and 900 K its coefficient is under 100 μV/K in size, so the carriers' own conduction of heat would leave a poor thermoelectric.", "The remaining notes are on the crystal's structure and ground state.", "Learned potentials relaxed some other structures of this formula and put them higher, and DFT didn't calculate them, so one may still be lower."]}, "run_times": {"this_property": ["r²SCAN+SOC single point with band energies, 6 runs (2 atoms, 1,728 k-points): from 7 s (bands at 15 k-points) to 17 s (bands at 282 k-points) on 4 vCPUs (AMD EPYC), summing to 75 s.", "Gaussian-process model of a hybrid's correction to the bands, 5 runs: 2 s each on 4 vCPUs (AMD EPYC), summing to 10 s.", "HSE06+SOC single point with band energies, 4 runs (2 atoms, 216 k-points, light settings): from 1.7 min (bands at 13 k-points) to 3.7 min (bands at 28 k-points) on 16 vCPUs (AMD EPYC), summing to 9.8 min.", "BoltzTraP2, band interpolation and Boltzmann transport (2 atoms, 7 bands, 652 irreducible k-points): 22 s on 4 vCPUs (AMD EPYC).", "BoltzTraP2, band interpolation and search for valleys (2 atoms, 7 bands, 652 irreducible k-points): 14 s on 4 vCPUs (AMD EPYC).", "Together these used 2.7 vCPU-hours."]}}